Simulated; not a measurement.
{"formula": "C7H7NO2S", "space_group": "P2_1/c", "property": "refractive index and optical absorption", "method": {"name": "r²SCAN+rVV10 by independent particles, moved to HSE06's gap, without excitons, local fields, phonons or spin–orbit coupling", "program": "dft", "known_error": "In our tests on three crystals of molecules or rare-gas atoms the refractive index was 6 to 9% too high, partly because their relaxed cells are denser than the measured ones."}, "notes": ["Local fields, which are strong in a molecule or a molecular ion, would lower the index most along its bonds, and can halve the birefringence, though they hardly changed a carbonate's.", "The onsets rest on HSE06's gap, which is too narrow in such crystals, and leave out excitons, which lower a real edge and so take back much of that error, or reverse it. In our two tests, that gap lay 0.3 and 0.4 eV above the measured edge of absorption.", "Coordinates of k are in the reciprocal axes of the conventional cell.", "The remaining notes are on the crystal's structure and ground state.", "In a crystal of molecules, the gap in r²SCAN+rVV10 was typically 35 to 45% narrower than by G₀W₀ in our tests."], "values": {"refractive_index_at_long_wavelengths": 2.0, "electronic_permittivity": 4.11, "refractive_index_at_589_nm": 2.25, "refractive_index_at_589_nm_by_polarisation": {"at 54° from a": 1.7, "at 22° from c": 2.21, "along b": 2.84}, "birefringence_at_long_wavelengths": 0.743, "birefringence_at_589_nm": 1.143, "abbe_number": 3.1, "onset_of_direct_absorption_at_1_per_μm_eV": 2.81, "onset_above_band_gap_eV": 0.01, "onset_of_direct_absorption_at_10_per_μm_eV": 2.82, "direct_absorption_at_589_nm_per_μm": 0, "efficiency_of_an_ideal_solar_cell_0.5_μm_thick_by_direct_absorption_percent": 5.6}, "structure": {"cell": {"a": 6.62, "b": 16.354, "c": 7.78, "beta": 122.11}, "sites": [["C", "4e", 0.0942, 0.1116, 0.2504], ["C", "4e", 0.1651, 0.672, 0.9592], ["C", "4e", 0.2483, 0.0763, 0.184], ["C", "4e", 0.2876, 0.5697, 0.7963], ["C", "4e", 0.3315, -0.0014, 0.2083], ["C", "4e", 0.3246, 0.7036, 0.9147], ["C", "4e", 0.3924, 0.6461, 0.8209], ["H", "4e", 0.0958, 0.6023, 0.3613], ["H", "4e", 0.1357, 0.0827, 0.392], ["H", "4e", 0.0802, 0.7035, 0.0264], ["H", "4e", 0.1255, 0.1771, 0.2769], ["H", "4e", 0.3892, 0.7658, 0.9481], ["H", "4e", 0.4461, 0.5143, 0.6509], ["H", "4e", 0.4851, 0.1581, 0.7284], ["O", "4e", 0.2244, 0.1995, 0.0338], ["O", "4e", 0.461, 0.1084, 0.0325], ["N", "4e", 0.3165, 0.1309, 0.0782], ["S", "4e", 0.1003, 0.5721, 0.8898]], "relaxed_in": "r²SCAN+rVV10", "starting_structure": "a measured one from the Crystallography Open Database"}, "ground_state": {"method": "r²SCAN+rVV10", "program": "dft", "energy_above_hull_meV_per_atom": 399, "magnetic_order": "none"}, "notes_on_the_results": {"notes": ["Every transition is moved up by 0.65 eV, which makes the least direct gap 2.81 eV, as in HSE06. That is also its band gap, to within 0.02 eV.", "The transition across r²SCAN+rVV10's least direct gap, at a point near k = (0, 0.17, 0), is allowed: its Kane energy 2|p|²/m is 1.02 eV, as a mean over polarisations. That is summed over the 2 transitions within about 0.03 eV of the lowest. Another strong transition lies only 0.08 eV higher, and isn't counted.", "The polarisations' onsets lie close together: their spread, from where one reaches 1 per μm to where all do, is 0.02 eV.", "Up to 10 eV, the mean ε₂, smoothed by 0.1 eV, has 7 peaks, of which the lowest in energy and the most prominent are 14 at 3.1 eV, 2.6 at 4.9 eV, 3.3 at 5.8 eV and 3.6 at 9.0 eV.", "The mean indices, the absorption, its onsets and the efficiency are from n and k averaged over the three principal polarisations, whose permittivities are the eigenvalues of the complex tensor. The electronic permittivity is the mean of those eigenvalues in the static limit, and so needn't be the mean index squared.", "Sunlight (AM1.5G) offers 3.1 mA/cm² above the band gap of 2.80 eV, of which a film 500 nm thick on a mirror, with no reflection at its front, absorbs 2.4. With only the radiative loss of a perfect absorber with that gap, a film's efficiency would be 5.6%.", "At photon energies where a polarisation has a negative ε₁ and an ε₂ under 0.05, it reflects light and hardly absorbs it, so its k counts as zero in the absorption, the onsets and the efficiency. That holds for a uniform film, and for these smeared lines, which have no far tails. Lines with tails could absorb much of that light, and so could a film of very fine grains, unless all three ε₁ are negative. Counting that k would raise the efficiency from 5.6 to 6.9%.", "The remaining notes are on the crystal's structure and ground state.", "Its volume ends 9% smaller than in the measured structure from which it began. The calculation leaves out thermal and zero-point expansion."]}, "run_times": {"this_property": ["HSE06 single point with band energies (72 atoms, 12 k-points, bands at 7 k-points): 29 s on 32 vCPUs (Intel Xeon).", "r²SCAN+rVV10 single point with independent-particle optics (72 atoms, 24 k-points, 12-point k-mesh for the optics, 289 bands, k·p interpolation between the k-points): 50 s on 16 vCPUs (AMD EPYC).", "r²SCAN+rVV10 single point with independent-particle optics (72 atoms, 24 k-points, 1 k-point for the optics, 93 empty bands): 33 s on 16 vCPUs (AMD EPYC).", "Together these used 38 vCPU-minutes."]}}